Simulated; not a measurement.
{"material": "R-3m PtCoO₂(01-12) on I4/mmm HfH₂(101)", "family": "joints between two conductors", "design": {"substrate": "HfH2", "film": "PtCoO2", "fit": 1}, "method": "One abrupt interface between two stoichiometric slabs in vacuum, at 0 K, with the film strained to the substrate. Indices are on the axes of each space group's standard setting. Each crystal was relaxed beforehand in r²SCAN+rVV10 in VASP. The learned potential PET-MAD ranked its faces and endings, and with D3 chose the arrangement, and but for magnetic metals and some other magnets set the film's thinning and inner displacements and each slab's far face, which DFT holds as they are. r²SCAN+rVV10 in our DFT code (PAW, 480 eV, dipole correction) relaxed up to 6 Å on each side of the interface, and the same atoms of each slab alone, for up to three pairs of endings. The values are those of the pair with the highest work of separation less the cost of its two cuts, which is the potential's less what the bare slabs gain in DFT.", "check_against_measurements": {"summary": "The works were compared with published values for 30 pairs. The 6 pairs of solid elements, whose values rest on estimated surface energies, were 0.27 J/m² off (root mean square), but the 24 of a metal on a carbide, nitride or boride, mostly measured as liquid drops and then raised by 28% (the median by which the solid metals' calculated surface energies exceed their liquids' measured surface tensions), were 1.3 J/m² too high on average, and their differences hardly beat predicting none (1.15 against 1.26 J/m²). The work functions of 41 faces, nearly all of elements, were 0.31 eV off, and 0.11 eV too low on average. Works between other compounds, and the distance, are unchecked. About a fifth of the library was added after this comparison: most of its magnets, ordered alloys and semimetals, every crystal of over 24 atoms, and those with Pr, Nd or a noble gas.", "properties": {"work of separation": {"bar": "missed, with an error in a change of 1.18 J/m², against a bar of 0.45 and 1.44 for predicting no change", "least_change_taken_as_resolved": "1.45 J/m²"}, "contact potential": {"bar": "missed, with an error in a change of 0.41 eV, against a bar of 0.30 and 0.82 for predicting no change", "least_change_taken_as_resolved": "0.45 eV"}}}, "warnings": ["Nothing tests how far the two crystals would react in time, or whether this interface could be grown. Other faces, endings or oxygen contents can give very different values."], "substrate": {"formula": "HfH2", "space_group": "I4/mmm", "lattice_lengths_A": [3.45, 3.45, 4.309], "face": "(101)", "cells_in_the_ending": 1, "outer_planes_before_relaxing": "H, Hf at 0.7 Å, H at 1.3 Å, H at 2.7 Å", "on_the_relaxed_bare_face": "each element's outermost atom lies at a depth of 0.0 Å for H and 0.9 Å for Hf", "bare_work_function_eV": 3.8}, "film": {"formula": "PtCoO2", "space_group": "R-3m", "lattice_lengths_A": [2.815, 2.815, 17.819], "face": "(01-12)", "cells_in_the_ending": 1, "outer_planes_before_relaxing": "O, PtCo at 0.5 Å, O at 1.1 Å, O at 2.4 Å", "on_the_relaxed_bare_face": "each element's outermost atom lies at a depth of 0.0 Å for O, 0.6 Å for Co and 0.6 Å for Pt", "note": "The lattice lengths are the unstrained crystal's, and the bare levels the strained film's.", "bare_work_function_eV": 5.17}, "fit": "4 cells of PtCoO₂(01-12) on 7 of HfH₂(101), with [2-1-10] along [10-1], in 66.7 Å² and 164 atoms; the film is strained by −2.0% and −2.0% in the plane and +1.8% along its normal", "values": {"work_of_separation_J_per_m2": 2.85, "shortest_distance_across_A": 1.7, "contact_potential_eV": 1.37}, "standard_errors": {}, "definitions": {"work_of_separation_J_per_m2": "The energy to part the interface into two relaxed slabs, with the film still strained.", "shortest_distance_across_A": "The shortest distance between an atom of the substrate and one of the film.", "contact_potential_eV": "The film's work function less the substrate's, on the bare faces that join."}, "search": ["the learned potential PET-MAD, with D3's dispersion, relaxed 32 placings, and has a work of separation of 2.97 J/m² for this one", "HfH₂ ends, before relaxing and in one cell of its face, in H, Hf at 0.7 Å, H at 1.3 Å, H at 2.7 Å", "PtCoO₂ ends, before relaxing and in one cell of its face, in O, PtCo at 0.5 Å, O at 1.1 Å, O at 2.4 Å"], "other_endings": [], "bonding": "shortest distance across 1.70 Å (Co–H, the film's atom first); contacts within 1.17 times their covalent radii and 0.7 Å of both atoms' shortest: Co–H 3.0 per nm² at 1.70–1.78 Å, O–Hf 6.0 per nm² at 2.04–2.18 Å, Pt–Hf 6.0 per nm² at 2.65–3.13 Å, Co–Hf 3.0 per nm² at 2.65–2.82 Å", "structure": {"cell_A": [[-4.681, 2.926, 0.0], [-8.74, -8.777, 0.0], [0.0, 0.0, 35.84]], "symbols": "H Hf H H Hf H H Hf H H Hf H H Hf H H Hf H H Hf H H Hf H H Hf H H Hf H H Hf H H Hf H H Hf H H Hf H H Hf H H Hf H H Hf H H Hf H H Hf H H Hf H H Hf H H Hf H H Hf H H Hf H H Hf H H Hf H H Hf H H Hf H O Co Pt O O Co Pt O O Co Pt O O Co Pt O O Co Pt O O Co Pt O O Co Pt O O Co Pt O O Co Pt O O Co Pt O O Co Pt O O Co Pt O O Co Pt O O Co Pt O O Co Pt O O Co Pt O O Co Pt O O Co Pt O O Co Pt O O Co Pt O", "substrate_atoms": 84, "positions_from_the_learned_potential_A": [[-9.18, -4.44, 7.11], [-10.78, -3.44, 7.92], [-7.74, -5.34, 8.61], [-6.33, -6.22, 9.94], [-7.96, -5.2, 10.68], [-9.58, -4.19, 11.35], [-8.1, -5.07, 12.71], [-9.73, -4.07, 13.39], [-6.66, -6.01, 14.12], [-9.78, -3.98, 15.43], [-9.95, -5.93, 16.2], [-8.32, -4.86, 16.62], [-5.92, -4.44, 7.11], [-7.52, -3.44, 7.92], [-9.17, -2.41, 8.61], [-7.75, -3.3, 9.94], [-9.38, -2.28, 10.68], [-6.32, -4.19, 11.35], [-9.53, -2.17, 12.71], [-6.45, -4.09, 13.4], [-8.05, -3.08, 14.09], [-6.48, -4.0, 15.44], [-6.71, -5.89, 16.21], [-9.75, -2.17, 16.94], [-7.35, -1.51, 7.11], [-4.27, -3.44, 7.92], [-5.91, -2.41, 8.61], [-4.5, -3.3, 9.94], [-6.13, -2.28, 10.68], [-7.75, -1.26, 11.35], [-6.25, -2.18, 12.7], [-7.88, -1.18, 13.36], [-4.79, -3.08, 14.04], [-7.88, -1.05, 15.37], [-8.1, -2.95, 16.16], [-6.38, -2.0, 16.13], [-4.09, -1.51, 7.11], [-5.69, -0.52, 7.92], [-2.66, -2.41, 8.61], [-5.92, -0.37, 9.94], [-2.87, -2.28, 10.68], [-4.5, -1.26, 11.35], [-3.01, -2.18, 12.7], [-4.61, -1.16, 13.35], [-6.23, -0.16, 14.01], [-4.61, -1.12, 15.35], [-4.77, -2.98, 16.12], [-3.09, -2.04, 16.48], [-5.52, 1.42, 7.11], [-2.44, -0.52, 7.92], [-4.08, 0.51, 8.61], [-2.67, -0.37, 9.94], [-4.3, 0.65, 10.68], [-5.92, 1.66, 11.35], [-4.44, 0.76, 12.7], [-1.39, -1.15, 13.35], [-2.96, -0.14, 14.12], [-1.46, -1.11, 15.38], [-6.16, -0.07, 16.07], [-4.54, 1.03, 17.0], [-11.01, -7.36, 7.11], [-3.87, 2.41, 7.92], [-0.83, 0.51, 8.61], [-4.1, 2.56, 9.94], [-1.04, 0.65, 10.68], [-2.67, 1.66, 11.35], [-9.93, -8.01, 12.7], [-11.55, -7.0, 13.37], [-13.16, -5.98, 14.01], [-11.65, -6.95, 15.4], [-3.06, -0.12, 16.24], [-10.15, -7.86, 15.97], [-7.75, -7.36, 7.11], [-9.35, -6.37, 7.92], [-11.0, -5.34, 8.61], [-9.58, -6.22, 9.94], [-11.21, -5.2, 10.68], [-8.15, -7.11, 11.35], [-11.36, -5.09, 12.71], [-8.3, -6.98, 13.37], [-9.91, -5.98, 14.1], [-8.36, -6.9, 15.4], [-4.52, 2.8, 16.05], [-11.58, -4.93, 16.3], [-4.62, -1.96, 28.73], [-5.24, -0.34, 28.16], [-5.61, -3.53, 28.12], [-3.43, -0.05, 27.63], [-5.47, -0.71, 26.36], [-3.7, -0.49, 25.8], [-6.47, -2.32, 25.76], [-4.28, 1.19, 25.22], [-3.99, -0.95, 23.98], [-4.56, 0.73, 23.42], [-4.99, -2.56, 23.42], [-2.8, 0.96, 22.84], [-4.84, 0.28, 21.6], [-3.07, 0.5, 21.01], [-5.85, -1.34, 21.07], [-6.84, -2.93, 20.49], [-3.33, 0.04, 19.16], [-7.14, -3.43, 18.59], [-4.36, -1.54, 18.58], [-5.36, -3.18, 18.08], [-6.97, -0.5, 28.73], [-2.89, -1.8, 28.16], [-7.95, -2.07, 28.12], [-5.77, 1.41, 27.63], [-3.13, -2.18, 26.36], [-6.04, 0.97, 25.8], [-4.13, -3.79, 25.76], [-1.94, -0.28, 25.22], [-6.33, 0.51, 23.98], [-2.22, -0.73, 23.42], [-7.33, -1.1, 23.42], [-5.14, 2.42, 22.83], [-2.5, -1.18, 21.59], [-5.41, 1.96, 21.01], [-3.52, -2.79, 21.04], [-4.51, -4.4, 20.45], [-5.69, 1.48, 19.18], [-9.49, -1.97, 18.6], [-6.72, -0.13, 18.65], [-7.74, -1.77, 17.98], [-7.82, -7.08, 28.73], [-8.43, -5.46, 28.16], [-8.81, -8.65, 28.12], [-6.63, -5.17, 27.63], [-8.67, -5.83, 26.36], [-6.9, -5.61, 25.8], [-9.67, -7.44, 25.76], [-7.48, -3.93, 25.22], [-7.19, -6.07, 23.98], [-7.76, -4.39, 23.42], [-8.19, -7.68, 23.42], [-5.99, -4.16, 22.85], [-8.04, -4.84, 21.61], [-6.28, -4.62, 21.03], [-9.06, -6.46, 21.09], [-1.3, 0.73, 20.47], [-6.57, -5.09, 19.22], [-1.57, 0.23, 18.55], [-7.58, -6.68, 18.66], [-8.55, -8.3, 18.04], [-10.17, -5.62, 28.73], [-10.78, -3.99, 28.16], [-11.15, -7.19, 28.12], [-8.97, -3.7, 27.63], [-11.01, -4.37, 26.36], [-9.24, -4.15, 25.8], [-12.01, -5.98, 25.76], [-9.82, -2.47, 25.22], [-9.53, -4.61, 23.98], [-10.1, -2.92, 23.42], [-10.53, -6.22, 23.42], [-8.34, -2.7, 22.85], [-10.39, -3.38, 21.61], [-8.61, -3.15, 21.03], [-11.4, -4.99, 21.08], [-3.64, 2.18, 20.45], [-8.89, -3.62, 19.22], [-3.91, 1.71, 18.55], [-9.92, -5.21, 18.74], [-10.86, -6.82, 17.97]], "relaxed_positions_A": [[-9.18, -4.44, 7.11], [-10.78, -3.44, 7.92], [-7.74, -5.34, 8.61], [-6.33, -6.22, 9.94], [-7.96, -5.2, 10.68], [-9.58, -4.19, 11.35], [-8.13, -5.05, 12.7], [-9.78, -4.04, 13.4], [-6.7, -5.97, 14.13], [-9.83, -3.97, 15.45], [-10.02, -5.92, 16.24], [-8.38, -4.86, 16.66], [-5.92, -4.44, 7.11], [-7.52, -3.44, 7.92], [-9.17, -2.41, 8.61], [-7.75, -3.3, 9.94], [-9.38, -2.28, 10.68], [-6.32, -4.19, 11.35], [-9.55, -2.15, 12.71], [-6.5, -4.05, 13.41], [-8.1, -3.04, 14.1], [-6.54, -3.98, 15.45], [-6.78, -5.88, 16.23], [-9.82, -2.2, 16.98], [-7.35, -1.51, 7.11], [-4.27, -3.44, 7.92], [-5.91, -2.41, 8.61], [-4.5, -3.3, 9.94], [-6.13, -2.28, 10.68], [-7.75, -1.26, 11.35], [-6.28, -2.16, 12.7], [-7.92, -1.13, 13.37], [-4.83, -3.05, 14.04], [-7.93, -1.04, 15.4], [-8.14, -2.94, 16.2], [-6.43, -1.97, 16.33], [-4.09, -1.51, 7.11], [-5.69, -0.52, 7.92], [-2.66, -2.41, 8.61], [-5.92, -0.37, 9.94], [-2.87, -2.28, 10.68], [-4.5, -1.26, 11.35], [-3.03, -2.16, 12.69], [-4.66, -1.13, 13.36], [-6.26, -0.12, 14.03], [-4.67, -1.09, 15.36], [-4.87, -2.95, 16.15], [-3.16, -2.01, 16.52], [-5.52, 1.42, 7.11], [-2.44, -0.52, 7.92], [-4.08, 0.51, 8.61], [-2.67, -0.37, 9.94], [-4.3, 0.65, 10.68], [-5.92, 1.66, 11.35], [-4.47, 0.78, 12.69], [-1.43, -1.12, 13.36], [-3.01, -0.11, 14.11], [-1.5, -1.09, 15.39], [-6.21, -0.05, 16.13], [-4.55, 1.04, 17.04], [-11.01, -7.36, 7.11], [-3.87, 2.41, 7.92], [-0.83, 0.51, 8.61], [-4.1, 2.56, 9.94], [-1.04, 0.65, 10.68], [-2.67, 1.66, 11.35], [-9.96, -7.99, 12.7], [-11.59, -6.96, 13.37], [-13.2, -5.95, 14.02], [-11.69, -6.94, 15.4], [-3.11, -0.09, 16.21], [-10.18, -7.84, 16.15], [-7.75, -7.36, 7.11], [-9.35, -6.37, 7.92], [-11.0, -5.34, 8.61], [-9.58, -6.22, 9.94], [-11.21, -5.2, 10.68], [-8.15, -7.11, 11.35], [-11.39, -5.06, 12.7], [-8.35, -6.94, 13.38], [-9.95, -5.96, 14.1], [-8.41, -6.89, 15.43], [-4.59, 2.84, 16.11], [-11.63, -4.92, 16.43], [-4.64, -1.98, 28.81], [-5.25, -0.35, 28.24], [-5.62, -3.55, 28.19], [-3.44, -0.06, 27.71], [-5.48, -0.73, 26.44], [-3.71, -0.51, 25.88], [-6.48, -2.34, 25.84], [-4.29, 1.17, 25.3], [-4.0, -0.97, 24.06], [-4.57, 0.72, 23.5], [-5.0, -2.57, 23.5], [-2.8, 0.94, 22.91], [-4.84, 0.27, 21.67], [-3.07, 0.5, 21.08], [-5.86, -1.35, 21.16], [-6.85, -2.93, 20.56], [-3.33, 0.04, 19.23], [-7.14, -3.45, 18.6], [-4.37, -1.55, 18.68], [-5.35, -3.19, 18.12], [-6.98, -0.52, 28.81], [-2.9, -1.81, 28.24], [-7.96, -2.09, 28.19], [-5.78, 1.4, 27.71], [-3.14, -2.19, 26.44], [-6.05, 0.96, 25.88], [-4.14, -3.8, 25.84], [-1.95, -0.29, 25.3], [-6.34, 0.5, 24.06], [-2.23, -0.74, 23.5], [-7.34, -1.11, 23.5], [-5.15, 2.41, 22.91], [-2.51, -1.19, 21.67], [-5.42, 1.96, 21.08], [-3.52, -2.8, 21.11], [-4.52, -4.4, 20.52], [-5.7, 1.47, 19.25], [-9.51, -2.0, 18.65], [-6.74, -0.15, 18.72], [-7.77, -1.78, 18.01], [-7.83, -7.1, 28.81], [-8.44, -5.47, 28.24], [-8.82, -8.67, 28.19], [-6.64, -5.18, 27.71], [-8.68, -5.85, 26.44], [-6.91, -5.63, 25.88], [-9.68, -7.46, 25.84], [-7.49, -3.95, 25.3], [-7.2, -6.09, 24.06], [-7.77, -4.4, 23.5], [-8.2, -7.69, 23.5], [-6.0, -4.18, 22.93], [-8.05, -4.85, 21.69], [-6.28, -4.62, 21.1], [-9.06, -6.47, 21.15], [-1.31, 0.72, 20.52], [-6.58, -5.08, 19.29], [-1.59, 0.2, 18.57], [-7.59, -6.68, 18.73], [-8.56, -8.31, 18.08], [-10.18, -5.64, 28.81], [-10.79, -4.01, 28.24], [-11.16, -7.2, 28.19], [-8.98, -3.72, 27.71], [-11.02, -4.39, 26.44], [-9.25, -4.16, 25.88], [-12.02, -6.0, 25.84], [-9.83, -2.49, 25.3], [-9.54, -4.62, 24.06], [-10.11, -2.94, 23.5], [-10.54, -6.23, 23.5], [-8.35, -2.71, 22.93], [-10.39, -3.39, 21.68], [-8.62, -3.16, 21.1], [-11.41, -5.0, 21.15], [-3.65, 2.18, 20.52], [-8.88, -3.62, 19.29], [-3.92, 1.69, 18.58], [-9.93, -5.22, 18.81], [-10.87, -6.81, 18.01]], "largest_force_eV_per_A": 0.051}, "run_times": ["structure search with the learned potential PET-MAD and D3 (164 atoms): 278 s on 16 vCPUs (AMD EPYC).", "r²SCAN+rVV10 relaxation of a slab in our DFT code, 3 runs (80 to 164 atoms): 144 to 909 s each on 16 vCPUs (Intel Xeon).", "r²SCAN+rVV10 single point of a slab in our DFT code, 3 runs (80 to 164 atoms): 149 to 525 s each on 16 vCPUs (Intel Xeon)."]}